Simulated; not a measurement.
{"formula": "KU2O6", "space_group": "F-43m", "property": "band gap", "method": {"name": "HSE06, without phonons or spin–orbit coupling", "program": "dft", "known_error": "We have no test on such magnets, and in our tests on four magnetic dioxides of actinides HSE06 missed the measured gap by 0.3 eV on average."}, "notes": ["The least direct gap is taken within one spin.", "Spin–orbit coupling, which is left out, splits a partly filled f shell, and may change this gap markedly.", "The remaining notes are on the crystal's structure and ground state.", "The ground state's moments on uranium are the spins alone, without the orbital moments that spin–orbit coupling brings. The real moments on uranium, and their order, may be quite different, or they may vanish.", "r²SCAN+U can choose the wrong magnetic order, or give one to a crystal that really has none.", "With a U, an order of the f orbitals can distort a crystal far more than it really does."], "caution": "The crystal's structure or ground state is in some doubt; see the notes after the results.", "values": {"band_gap_eV": 3.0, "gap_type": "between opposite spins", "valence_top_at": "W", "conduction_bottom_at": "Γ", "least_direct_gap_eV": 3.05, "least_direct_gap_at": "Γ", "band_gap_with_spin_orbit_eV": null, "sizes_of_the_largest_moments_within_atomic_spheres_μB": {"U": 0.89}}, "structure": {"cell": {"a": 8.459}, "sites": [["K", "4a", 0, 0, 0], ["U", "4c", 0.25, 0.25, 0.25], ["U", "4d", 0.75, 0.75, 0.75], ["O", "24g", 0.0041, 0.25, 0.25]], "relaxed_in": "r²SCAN+U (U = 1 eV on uranium)", "starting_structure": "a calculated one, made by putting other elements into a structure from the Materials Project or the Crystallography Open Database and relaxing it with the learned potential PET-OMat"}, "ground_state": {"method": "r²SCAN+U", "program": "dft", "energy_above_hull_meV_per_atom": 45, "band_gap_eV": 1.52, "band_gap_with_spin_orbit_eV": 1.22, "magnetic_order": "ferromagnetic", "kind_of_order_is_decided_in_this_method": false}, "notes_on_the_results": {"notes": ["The valence top is in the majority spin, and the conduction bottom in the other.", "HSE06 with spin–orbit coupling isn't set up here for magnets. The change that the coupling makes in r²SCAN+U would leave a gap of 2.70 eV, but what it does to this partly filled shell there needn't hold in HSE06.", "The remaining notes are on the crystal's structure and ground state.", "The crystal's structure is within 0.1 Å of space group Fm-3m.", "The crystal's relaxation began in space group Fm-3m with 9 atoms in the primitive cell, and didn't keep that symmetry.", "The magnetic order is undecided, since the lowest states are too close to rank with confidence."]}, "run_times": {"this_property": ["HSE06 single point, 2 runs (9 atoms, 4×4×4 k-mesh, spin-polarised): 25 to 35 s each on 16 vCPUs (Intel Xeon).", "PBEsol+U single point, 2 runs (9 atoms, 16 k-points, spin-polarised): 6 to 7 s each on 4 vCPUs (Intel Xeon).", "PBEsol+U search for the lowest filling of the orbitals (9 atoms, 16 k-points, spin-polarised, light settings): 36 s on 4 vCPUs (Intel Xeon).", "Together these used 19 vCPU-minutes."]}}